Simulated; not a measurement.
{"formula": "Sr2MgPt4Sb3", "space_group": "P-4m2", "property": "plasma frequency and Fermi velocity", "method": {"name": "r²SCAN", "program": "The DFT code and BoltzTraP2 26.3.1", "known_error": "In our tests on 28 metals, its plasma frequencies missed the measured ones by 13% in the median and were mostly too high, most of all in the magnets Fe and FeSn, at 1.7 and 2.6 times the measured."}, "notes": ["BoltzTraP2 interpolated the bands from 228 irreducible k-points. The sums over the Fermi surface are at 300 K, without spin–orbit coupling. The plasma frequency is Drude's, unscreened. All electrons are taken to have one mean free path λ, which isn't calculated. Correlations that make electrons heavier are left out."], "structure": {"cell": {"a": 4.599, "c": 10.737}, "sites": [["Sr", "2g", 0, 0.5, 0.2579], ["Mg", "1a", 0, 0, 0], ["Pt", "1c", 0.5, 0.5, 0.5], ["Pt", "1d", 0, 0, 0.5], ["Pt", "2g", 0, 0.5, 0.8728], ["Sb", "1b", 0.5, 0.5, 0], ["Sb", "2g", 0, 0.5, 0.6287]], "relaxed_in": "r²SCAN", "starting_structure": "a calculated one from the Alexandria database"}, "values": {"plasma_frequency_eV": 4.21, "rms_fermi_velocity_1e5_m_per_s": 6.19, "resistivity_times_mean_free_path_1e-16_ohm_m2": 18.3, "lowest_plasma_frequency_eV": 3.9, "highest_plasma_frequency_eV": 4.36, "resistivity_times_mean_free_path_along_best_axis_1e-16_ohm_m2": 16.0, "resistivity_times_mean_free_path_along_worst_axis_1e-16_ohm_m2": 25.5}, "ground_state": {"method": "r²SCAN", "program": "dft", "energy_above_hull_meV_per_atom": 24, "magnetic_order": "none"}, "notes_on_the_results": {"notes": ["The plasma frequency is 4.36 eV in the ab plane and 3.90 along c, with a root mean square of 4.21. On their own k-mesh, these sums have 0.40 states per eV and atom at the Fermi level.", "The resistivity times λ is 16.0 × 10⁻¹⁶ Ω m² in the ab plane and 25.5 along c, with a harmonic mean of 18.3."]}, "run_times": {"this_property": ["r²SCAN single point with band energies (10 atoms, 196 k-points, bands at 40 k-points): 27 s on 4 vCPUs (AMD EPYC).", "r²SCAN single point with band energies, 4 runs (10 atoms, 196 k-points): from 15 s (bands at 105 k-points) to 43 s (bands at 320 k-points) on 16 vCPUs (AMD EPYC), summing to 1.9 min.", "BoltzTraP2, band interpolation and Boltzmann transport, 3 runs (10 atoms): from 6 s (6 bands, 40 irreducible k-points) to 7 s (7 bands, 228 irreducible k-points) on 4 vCPUs (Intel Xeon), summing to 19 s.", "Together these used 34 vCPU-minutes."]}}